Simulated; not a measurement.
{"formula": "MgO", "space_group": "Fm-3m", "property": "a dopant's or impurity's charge states, levels and formation energy", "of": {"defect": "interstitial Zn"}, "series": ["Guests between the atoms in MgO (Fm-3m)", "Zn between the atoms in different crystals"], "results": {"r²SCAN": {"method": {"name": "r²SCAN supercell at one k-point, searched from several starting structures in PBEsol, corrected for its size, and set against HSE06's band edges, with the energies of the states that are stable or nearly so from a larger supercell of 160 atoms", "program": "VASP 6.6.1 for the supercells and the alignment of the band edges, and our DFT code for the host's permittivities, gap in HSE06 and competing phases, with our own scripts for the search, the relaxations and the size correction", "known_error": "As it's run here, against 10 measured levels of interstitials (all in Si or Ge), this method was 0.08 eV off on average, or 7% of the gap (18% at worst), where guessing mid-gap is 27% off. Any that it didn't find in the gap (2) count as at its edge. That passed our mark. The tests of the method as it's run here weren't blind: the calculation, and our rules for which values count, were refined after results on those cases had been seen, though nothing was fitted to them. Formation energies were checked only for 8 interstitial 3d metals in Si, and were 0.43 eV (16%) from measured ones on average, and mostly too low.", "formation_energies": "They are VASP's, all lowered by 0.15 eV, which is our DFT code's difference from it on single points at a charge of +2, each with its own elements. That is because VASP's PAW files here are lighter. At a charge of 0 the shifted energy still lies about 0.11 eV below our DFT code's."}, "values": {"host_band_gap_in_HSE06_eV": 6.54, "stable_charges": [2, 1, 0], "further_charges_may_be_stable": true, "transition_levels": [{"charges": "+2/+1", "above_valence_band_eV": 4.99, "below_conduction_band_eV": 1.55}, {"charges": "+1/0", "above_valence_band_eV": 5.35, "below_conduction_band_eV": 1.19}], "formation_energy_with_fermi_level_at_valence_band_top_eV": {"+2": 0.57, "+1": 5.55, "0": 10.9}, "formation_energy_with_fermi_level_in_mid_gap_eV": 7.11, "growth_for_these_energies": {"favours_the_defect": "most", "chemical_potentials_from_elements_at_0_K_eV": {"Zn": 0.0}, "in_equilibrium_with": ["elemental Zn"]}, "unpaired_electrons": {"+2": 0, "+1": 1, "0": 0}, "capture_of_a_carrier": {"charge_before": 1, "captures": "hole", "zero_phonon_line_eV": 4.99, "relaxation_energy_eV": 1.79, "mean_phonon_energy_meV": null, "huang_rhys_factor": null, "classical_barrier_to_nonradiative_capture_eV": null, "emission_peak_if_radiative_eV": 3.2, "emission_width_at_300_K_eV": null}}, "bader_charges": {"method": "Bader's partition of r²SCAN's density in our DFT code, on VASP's structures and spins, in units of e. They are usually much smaller than formal charges.", "by_the_cell's_charge": {"+2": {"guest": 1.01, "nearest_neighbours": [{"element": "Mg", "count": 4, "mean_charge": 1.72, "in_the_perfect_crystal": 1.74}, {"element": "O", "count": 4, "mean_charge": -1.57, "in_the_perfect_crystal": -1.74}]}, "+1": {"guest": 0.53, "nearest_neighbours": [{"element": "Mg", "count": 1, "mean_charge": 1.64, "in_the_perfect_crystal": 1.74}, {"element": "O", "count": 3, "mean_charge": -1.61, "in_the_perfect_crystal": -1.74}]}, "0": {"guest": -0.02, "nearest_neighbours": [{"element": "Mg", "count": 1, "mean_charge": 1.63, "in_the_perfect_crystal": 1.74}, {"element": "O", "count": 3, "mean_charge": -1.66, "in_the_perfect_crystal": -1.74}]}}}, "second_code": {"method": "Our DFT code repeated the stable states in r²SCAN as single points on VASP's structures and spins, with its own PAW files and its own energies of the elements. It then searched each for a lower electronic state, with the spin free and the atoms held. The structures, the band edges, any change in a larger supercell and any hydrogen-like estimate are taken from the first calculation, so those aren't checked.", "levels_above_valence_band": {"(+2/+1)": {"VASP_eV": 4.99, "dft_eV": 5.07, "difference_as_percent_of_the_gap": 1.3}, "(+1/0)": {"VASP_eV": 5.35, "dft_eV": 5.37, "difference_as_percent_of_the_gap": 0.4}}, "formation_energy_from_the_elements_in_mid_gap": {"VASP_eV": 7.26, "dft_eV": 7.11, "difference_as_percent": -2.1}, "search_by_charge": {"+2": "It found no state more than 0.05 eV lower.", "+1": "It found no state more than 0.05 eV lower.", "0": "It found no state more than 0.05 eV lower."}}, "g0w0": {"method": "Our DFT code ran G₀W₀ from r²SCAN, without spin–orbit coupling, on the host's own cell, with a k-mesh of 5×5×5, and on the defect's closed shells, with the supercell's 78 sites and one k-point. A closed shell's quasiparticle gives the level with the atoms held, and our own code corrects that for the cell's size, taking its charge as a point. VASP's energy of the relaxation that follows is added where an electron leaves, and subtracted where one arrives. A level that takes several electrons at once is the mean of its steps. These levels weren't converged in the cell's size or checked against measurements, and a d or f level can depend strongly on the functional from which G₀W₀ starts.", "host's_gap_eV": 8.15, "levels": {"(+2/+1)": {"r²SCAN's_level_as_percent_of_HSE06's_gap": 76, "G₀W₀'s_level_above_its_valence_band_eV": 5.96, "as_percent_of_its_gap": 73, "steps": [{"from_charge": 2, "to_charge": 1, "G₀W₀'s_level_with_the_atoms_held_eV": 7.18, "r²SCAN's_relaxation_energy_eV": 1.27, "change_in_a_larger_supercell_eV": 0.05}]}, "(+1/0)": {"r²SCAN's_level_as_percent_of_HSE06's_gap": 82, "G₀W₀'s_level_above_its_valence_band_eV": 6.21, "as_percent_of_its_gap": 76, "steps": [{"from_charge": 0, "to_charge": 1, "G₀W₀'s_level_with_the_atoms_held_eV": 4.96, "r²SCAN's_relaxation_energy_eV": 1.26, "change_in_a_larger_supercell_eV": -0.02}]}}}}, "HSE06": {"method": {"name": "HSE06 supercell at one k-point, with the atoms relaxed from where r²SCAN left them after a search in PBEsol, and corrected for its size, with r²SCAN's changes of energy in a larger supercell of 160 atoms", "program": "Our DFT code, after the semilocal runs in VASP 6.6.1, with our own scripts for the search, the relaxations and the size correction", "known_error": "As it's run here, against 9 measured levels of interstitials (all in Si or Ge), this method was 0.13 eV off on average, or 12% of the gap (28% at worst), where guessing mid-gap is 26% off. Any that it didn't find in the gap (2) count as at its edge. That missed our pass mark, since it lacked over a fifth of the levels. It gave no value for 1 more. The tests of the method as it's run here weren't blind: the calculation, and our rules for which values count, were refined after results on those cases had been seen, though nothing was fitted to them."}, "values": {"host_band_gap_eV": 6.54, "stable_charges": [2, 1, 0], "further_charges_may_be_stable": true, "transition_levels": [{"charges": "+2/+1", "above_valence_band_eV": 5.07, "below_conduction_band_eV": 1.47}, {"charges": "+1/0", "above_valence_band_eV": 5.29, "below_conduction_band_eV": 1.25}], "capture_of_a_carrier": {"charge_before": 1, "captures": "hole", "zero_phonon_line_eV": 5.07, "relaxation_energy_eV": 1.86, "mean_phonon_energy_meV": null, "huang_rhys_factor": null, "classical_barrier_to_nonradiative_capture_eV": null, "emission_peak_if_radiative_eV": 3.21, "emission_width_at_300_K_eV": null}}}, "DD-RSH-CAM": {"method": {"name": "DD-RSH-CAM supercell at one k-point, with the atoms relaxed from where r²SCAN left them after a search in PBEsol, and corrected for its size, with r²SCAN's changes of energy in a larger supercell of 160 atoms", "program": "Our DFT code, after the semilocal runs in VASP 6.6.1, with our own scripts for the search, the relaxations and the size correction", "known_error": "As it's run here, against 9 measured levels of interstitials (all in Si or Ge), this method was 0.23 eV off on average, or 20% of the gap (54% at worst), and mostly too high, where guessing mid-gap is 26% off. Any that it didn't find in the gap (2) count as at its edge. That missed our pass mark, since it lacked over a fifth of the levels. It gave no value for 1 more. The tests of the method as it's run here weren't blind: the calculation, and our rules for which values count, were refined after results on those cases had been seen, though nothing was fitted to them."}, "values": {"host_band_gap_eV": 8.53, "stable_charges": [2, 1, 0], "further_charges_may_be_stable": true, "transition_levels": [{"charges": "+2/+1", "above_valence_band_eV": 6.47, "below_conduction_band_eV": 2.05}, {"charges": "+1/0", "above_valence_band_eV": 6.83, "below_conduction_band_eV": 1.7}], "capture_of_a_carrier": {"charge_before": 1, "captures": "hole", "zero_phonon_line_eV": 6.47, "relaxation_energy_eV": 1.91, "mean_phonon_energy_meV": null, "huang_rhys_factor": null, "classical_barrier_to_nonradiative_capture_eV": null, "emission_peak_if_radiative_eV": 4.57, "emission_width_at_300_K_eV": null}}}}, "agreement": "The functionals r²SCAN, HSE06 and DD-RSH-CAM agree that this defect can turn positive (a donor level), and that it is stable at a charge of +2, +1 and 0. A level counts here however deep it is, and needn't dope the crystal. Further charges may be stable in each. Of the levels that can be compared, (+2/+1) differs most: r²SCAN, HSE06 and DD-RSH-CAM put it 76%, 78% and 76% of the way up their gaps, and differ by 2% of the gap. These results aren't independent: the hybrids start from r²SCAN's structures and spins, or from each other's, and try no other charge, and r²SCAN takes HSE06's band edges.", "formation_energy_from_the_elements_in_mid_gap": {"about": "The guest comes from its element at 0 K, and any atom that it replaces returns to its own, so no compound limits their chemical potentials. The Fermi level is in the middle of HSE06's gap, and each method has its own lowest charge there. The elements have r²SCAN's structures and magnetic orders in each method, but for weak moments and moves worth under 0.05 eV, and any change that r²SCAN found in a larger supercell is added in each. Unless it's noted otherwise, the r²SCAN and rev-vdW-DF2 values are VASP's, shifted by our DFT code's difference from it on single points in r²SCAN. The HSE06 value comes from the same code and supercells as its levels, with no dispersion forces. The rev-vdW-DF2 value comes from single points in VASP on r²SCAN's structures and spins, at each charge within 0.5 eV of the lowest in r²SCAN. HSE06's and rev-vdW-DF2's formation energies haven't been checked against measurements.", "r²SCAN": {"program": "VASP, shifted towards our DFT code", "charge": 2, "energy_eV": 7.11}, "HSE06": {"program": "our DFT code", "charge": 2, "energy_eV": 7.18, "by_charge_with_fermi_level_at_valence_band_top_eV": {"+2": 0.64, "+1": 5.71, "0": 11.0}}, "rev-vdW-DF2": {"program": "VASP, shifted towards our DFT code", "charge": 2, "energy_eV": 7.3}, "agreement": {"on_the_sign": "they agree", "spread_eV": 0.19, "spread_as_percent_of_the_mean_size": 3}}, "explaining_quantities": {"about": "These are for the first supercell, and the charges that came out stable, except those whose energy is only an estimate. Each functional relaxes from the last one's structure, and stops once it's predicted to gain under 8 meV more (16 in r²SCAN, after its first step), so distances may be a few hundredths of an Å off its own minimum, or still the last one's. One k-point can split bonds that should be equal, by as much as 6% for a soft centre in a narrow gap, and so a splitting of that size doesn't show a real distortion. A guest's move off its site may be false too. Orbitals are Kohn–Sham ones at the supercell's one k-point, which misses the band edges, and count from that functional's own valence-band top with no correction for the cell's charge, so they aren't transition levels. The nearest atoms needn't all be bonded.", "host_band_edges_on_r²SCAN's_structure_with_the_mean_potentials_aligned": {"r²SCAN": {"valence_band_top_eV": 0.0, "conduction_band_bottom_eV": 5.66}, "HSE06": {"valence_band_top_eV": -0.84, "conduction_band_bottom_eV": 5.7}}, "host_static_permittivity_in_r²SCAN_principal_values": [9.8, 9.8, 9.8], "r²SCAN": {"moments_and_shares": "within VASP's atomic spheres", "by_charge": {"+2": {"no_atom_moved_in_this_functional": true, "nearest_atoms_Å": {"O": [1.88, 1.88, 1.88, 1.88], "Mg": [2.26, 2.26, 2.26, 2.27]}, "largest_move_of_a_host_atom_Å": 0.45, "the_cell's_moment_μB": 0, "highest_filled_orbital": {"eV": -0.32, "percent_on_the_guest": 1}, "lowest_empty_orbital": {"eV": 5.31, "percent_on_the_guest": 16}}, "+1": {"no_atom_moved_in_this_functional": true, "nearest_atoms_Å": {"O": [1.92, 1.92, 1.92], "Mg": [2.18]}, "largest_move_of_a_host_atom_Å": 1.3, "the_cell's_moment_μB": 1, "moment_on_the_guest_μB": 0.29, "highest_filled_orbital": {"eV": 3.81, "percent_on_the_guest": 40}, "lowest_empty_orbital": {"eV": 5.17, "percent_on_the_guest": 33}}, "0": {"nearest_atoms_Å": {"O": [1.99, 1.99, 2.0], "Mg": [2.11]}, "largest_move_of_a_host_atom_Å": 1.29, "the_cell's_moment_μB": 0, "highest_filled_orbital": {"eV": 4.22, "percent_on_the_guest": 37}, "lowest_empty_orbital": {"eV": 6.54, "percent_on_the_guest": 6}}}}, "HSE06": {"moments_and_shares": "Hirshfeld's and Voronoi's, in our DFT code", "by_charge": {"+2": {"nearest_atoms_Å": {"O": [1.86, 1.86, 1.87, 1.87], "Mg": [2.27, 2.27, 2.27, 2.27]}, "largest_move_of_a_host_atom_Å": 0.46, "the_cell's_moment_μB": 0, "highest_filled_orbital": {"eV": -0.33, "percent_on_the_guest": 1}, "lowest_empty_orbital": {"eV": 6.48, "percent_on_the_guest": 9}}, "+1": {"nearest_atoms_Å": {"O": [1.91, 1.91, 1.91], "Mg": [2.19]}, "largest_move_of_a_host_atom_Å": 1.32, "the_cell's_moment_μB": 1, "moment_on_the_guest_μB": 0.34, "highest_filled_orbital": {"eV": 4.26, "percent_on_the_guest": 33}, "lowest_empty_orbital": {"eV": 6.25, "percent_on_the_guest": 24}}, "0": {"nearest_atoms_Å": {"O": [1.97, 1.98, 1.98], "Mg": [2.13]}, "largest_move_of_a_host_atom_Å": 1.29, "the_cell's_moment_μB": 0, "highest_filled_orbital": {"eV": 4.73, "percent_on_the_guest": 31}, "lowest_empty_orbital": {"eV": 7.46, "percent_on_the_guest": 4}}}}, "DD-RSH-CAM": {"moments_and_shares": "Hirshfeld's and Voronoi's, in our DFT code", "by_charge": {"+2": {"nearest_atoms_Å": {"O": [1.87, 1.87, 1.87, 1.87], "Mg": [2.27, 2.27, 2.27, 2.28]}, "largest_move_of_a_host_atom_Å": 0.46, "the_cell's_moment_μB": 0, "highest_filled_orbital": {"eV": -0.34, "percent_on_the_guest": 0}, "lowest_empty_orbital": {"eV": 8.59, "percent_on_the_guest": 8}}, "+1": {"nearest_atoms_Å": {"O": [1.91, 1.91, 1.91], "Mg": [2.22]}, "largest_move_of_a_host_atom_Å": 1.33, "the_cell's_moment_μB": 1, "moment_on_the_guest_μB": 0.34, "highest_filled_orbital": {"eV": 4.88, "percent_on_the_guest": 34}, "lowest_empty_orbital": {"eV": 8.46, "percent_on_the_guest": 21}}, "0": {"nearest_atoms_Å": {"O": [1.97, 1.97, 1.98], "Mg": [2.16]}, "largest_move_of_a_host_atom_Å": 1.3, "the_cell's_moment_μB": 0, "highest_filled_orbital": {"eV": 5.47, "percent_on_the_guest": 32}, "lowest_empty_orbital": {"eV": 9.51, "percent_on_the_guest": 4}}}}}, "structure": {"host": {"relaxed_in": "r²SCAN", "relaxed_by": "our DFT code", "cell": {"a": 4.204}, "sites": [["Mg", "4a", 0, 0, 0], ["O", "4b", 0.5, 0.5, 0.5]], "starting_structure": "a measured one from the Crystallography Open Database"}, "defect_in_r²SCAN": {"supercell_vectors_Å": [[-6.306, 4.204, 6.306], [-6.306, -6.306, 4.204], [6.306, 4.204, 6.306]], "the_16_nearest_atoms_from_the_guest_by_charge_Å": {"+2": [["O", -1.09, 1.09, 1.06], ["O", 1.11, -1.08, 1.06], ["O", -1.08, -1.08, -1.09], ["O", 1.09, 1.08, -1.09], ["Mg", -1.31, -1.31, 1.29], ["Mg", 1.33, 1.31, 1.28], ["Mg", -1.3, 1.31, -1.31], ["Mg", 1.32, -1.3, -1.31], ["Mg", -1.04, 1.06, 3.17], ["Mg", 1.06, -1.04, 3.17], ["Mg", 1.06, -3.18, 1.04], ["Mg", -3.19, 1.06, 1.03], ["O", -1.06, -1.06, 3.18], ["Mg", -1.04, 3.2, 1.03], ["Mg", -1.04, -3.19, -1.06], ["Mg", -3.19, -1.05, -1.06]], "+1": [["O", -0.47, 0.47, -1.8], ["O", -0.46, -1.8, 0.49], ["O", 1.8, 0.47, 0.48], ["Mg", -1.26, 1.25, 1.26], ["Mg", -0.53, -1.72, -1.71], ["Mg", 1.72, 0.52, -1.72], ["Mg", 1.72, -1.72, 0.54], ["O", 1.6, -1.6, -1.6], ["O", -0.52, 2.8, 0.53], ["O", -2.82, 0.52, 0.53], ["O", -0.52, 0.53, 2.82], ["Mg", -0.5, 2.59, -1.58], ["Mg", 1.59, 2.59, 0.51], ["Mg", -2.61, 0.49, -1.58], ["Mg", -2.6, -1.59, 0.52], ["Mg", -0.51, -1.58, 2.61]], "0": [["O", -1.91, 0.4, -0.38], ["O", 0.41, -1.91, -0.38], ["O", 0.42, 0.41, 1.91], ["Mg", 1.24, 1.22, -1.2], ["Mg", -1.73, -1.74, -0.46], ["Mg", -1.73, 0.49, 1.74], ["Mg", 0.51, -1.73, 1.74], ["O", -1.64, -1.65, 1.66], ["O", 0.57, 0.55, -2.83], ["O", 0.57, 2.85, -0.54], ["O", 2.87, 0.56, -0.53], ["Mg", 0.48, -1.58, -2.5], ["Mg", -1.57, 0.47, -2.51], ["Mg", -1.57, 2.53, -0.47], ["Mg", 0.49, 2.54, 1.59], ["Mg", 2.55, -1.58, -0.45]]}}}, "notes": {"on all the methods": ["Charges from +2 to 0 were calculated, in a supercell of 78 atoms whose images lie 9.9 Å apart. There, at one mean-value k-point, away from Γ, VASP relaxed 38 defect structures with PBEsol, and then, with r²SCAN, the best at each charge that the defect held. A relaxation stops, often at its first step in the second functional, once it is predicted to gain under 4 meV more in the first or 8 meV in the second (16 after its first step), and that gain is counted. One that runs out of steps may have up to 50 meV left. The size correction (after Kumagai and Oba) uses a static permittivity of 9.8. Of the structures in PBEsol, 28 began from random places, at charges of +2, +1 and 0. Where PBEsol left other forms near the best there, the lowest few were relaxed in r²SCAN too. Last, one in PBEsol began from the best structure of a nearby charge. That stage, with its finds carried to nearby charges, lowered the first supercell's own state by 0.40 eV at +1 and 0.66 eV at 0.", "No run was made at a negative charge, since the search stops where PBEsol shows no level of the defect's own for more electrons, so such a state isn't ruled out.", "Only its likeliest places and some random ones were calculated, so a lower one may have been missed.", "A guest that takes a host atom's site, and leaves that atom between the others, can count as this defect too, but the search often misses such forms. The values aren't compared with those of the two as separate defects, which may cost less.", "Only the nearest neighbours are listed, so longer bonds may be left out.", "Every value leaves out spin–orbit coupling, which in r²SCAN hardly changes the host's gap.", "The host was relaxed with its symmetry kept. On a coarser k-mesh that both codes took, VASP's gap with the supercell's PAW files differs from our DFT code's in HSE06 by −0.033 eV (−0.5%), and in DD-RSH-CAM by −0.105 eV (−1.2%). The conduction-band bottom is set by our DFT code's gap, so depths below it from VASP's cells would change by as much against VASP's own.", "DD-RSH-CAM's share of exact exchange comes from the electronic permittivity in r²SCAN, and wasn't made self-consistent. Fitted to the screening in the random-phase approximation on r²SCAN's bands, its inverse range is 1.47 Å⁻¹.", "The search can still miss a lower structure. In 91 settled defects of a random sample, twelve further random starting structures at each charge that they held lowered the least energy at some Fermi level by over 0.1 eV in 11, in r²SCAN's first supercell. The median of those falls was 0.4 eV (17% of the gap), and the largest 1.9 eV. Counting unstable charges too, 27 of 424 states fell by over 0.1 eV. This record's values include no such further random structures.", "At a charge of +1, the stage with random starts replaced the search's earlier state, for a gain of under 0.5 eV. That earlier state didn't go on to any larger supercell or hybrid, where it could be the lower. ", "To scale any error here, 0.1 eV is 1.5% of this crystal's gap in HSE06. The tests and other runs of ours that the methods' notes cite mostly used earlier builds of the programs."], "on r²SCAN": ["Aligned by the mean electrostatic potential, HSE06's valence-band top lies 0.84 eV below r²SCAN's, and its conduction-band bottom 0.04 eV above r²SCAN's, whose gap is 5.66 eV with the supercell's settings. Unless it is said below, a deep level stays put while those edges move, so its depth changes by that edge's shift.", "With r²SCAN, VASP also relaxed the states that are stable or nearly so in a larger supercell, of 160 atoms whose images lie 12.6 Å apart, and corrected them likewise. That changed their energies by −0.14 eV at +2, −0.09 eV at +1 and −0.10 eV at 0. The results include those changes, while the structures and the relaxation that follows a capture are the first cell's. Any other charge takes the change of the nearest one that was repeated. Counting from the valence-band top, the first cell alone gave (+2/+1) at 4.94 eV; (+1/0) at 5.37 eV. A still larger cell might move the formation energy by up to as much again, either way.", "At a charge of +2, it has 4 O at 1.88 Å and 4 Mg at 2.26 Å. At a charge of +1, with one unpaired electron and 39% of the atoms' spin on one Zn, it has 3 O at 1.92 Å and 1 Mg at 2.18 Å, and one Mg atom has moved 1.3 Å away from it. At a charge of 0, it has 3 O at 2.00 Å and 1 Mg at 2.11 Å, and one Mg atom has moved 1.3 Å away from it.", "At a charge of +1 the defect can capture a hole from the valence-band top, which frees 4.99 eV. The atoms then move, by 9.2 amu^½ Å in mass-weighted distance, and give 1.79 eV to phonons, so the emission peaks at 3.20 eV. Of that relaxation, 0.35 eV is the correction for the cell's size, mostly for the ions' polarisation beyond it. The motion and its forces are only those within the cell. Any error in HSE06's gap passes into these energies. So this capture's relaxation probably includes a step from one well to another, which one pair of parabolas doesn't describe, and no phonon energy, Huang–Rhys factor, barrier or width is given. The hole is taken from its band's edge, though by this method it first traps itself in this crystal, by 0.33 eV, which would lower the zero-phonon line by as much. In our tests of an earlier version of this method in GaN, emission peaks were 0.15 to 0.9 eV too low, or 4 to 26% of its gap.", "HSE06 often makes so wide a gap too narrow, by a few tenths of an eV or, in the widest, by over 2 eV, so levels may lie further from one edge or both than is given, and one just inside the true gap may be missed. The edges' error also passes into the formation energies of charged states, and of those with a shallow or localised carrier.", "The chemical potentials rest on energies at 0 K in r²SCAN, by our DFT code, of the elements, the host and any competing phases, each relaxed within its symmetry and searched for lower magnetic states in small cells. Those phases were picked from lists of known and predicted crystals by earlier calculations and learned potentials' estimates, so one may have been missed. Unmeasured cells that seem to be only the host with a little of the guest weren't counted."], "on HSE06": ["Our DFT code then relaxed the perfect cell and three of the defect's structures in HSE06, on the same lattice. The perfect cell's atoms hardly moved. The valence-band top is the perfect cell's highest level, moved by HSE06's step from its k-point to the true top, and the gap of 6.5 eV is HSE06's by our DFT code.", "At each structure's end our DFT code searched for a lower electronic state, with the net spin free. The atoms were held in that search, so it can miss a state that is lower only once they have moved. For the states that count it found none more than 0.03 eV lower.", "With r²SCAN, VASP also relaxed the states that are stable or nearly so in a larger supercell, of 160 atoms whose images lie 12.6 Å apart, and corrected them likewise. That changed their energies by −0.14 eV at +2, −0.09 eV at +1 and −0.10 eV at 0. HSE06 wasn't run in that cell, and its energies at those charges are given the same changes. Any other charge takes the change of the nearest one that was repeated.", "As the Fermi level rises through the gap, the defect's charge goes from +2 to +1, then 0. (+2/+1) lies 5.07 eV above the valence-band top and 1.47 eV below the conduction-band bottom. (+1/0) lies 5.29 eV above the valence-band top and 1.25 eV below the conduction-band bottom. No negative state was found to be stable in the gap.", "Counting from the valence-band top, the study from r²SCAN's energies, in the same gap, has (+2/+1) at 4.99 eV; (+1/0) at 5.35 eV.", "At a charge of +2, it has 4 O at 1.87 Å and 4 Mg at 2.27 Å. At a charge of +1, with one unpaired electron and 34% of the atoms' spin on one Zn, it has 3 O at 1.91 Å and 1 Mg at 2.19 Å, and one Mg atom has moved 1.3 Å away from it. At a charge of 0, it has 3 O at 1.98 Å and 1 Mg at 2.13 Å, and one Mg atom has moved 1.3 Å away from it.", "The defect's own relaxation in HSE06 gained 0.01 eV at +2, 0.01 eV at +1 and 0.01 eV at 0.", "At a charge of +1 the defect can capture a hole from the valence-band top, which frees 5.07 eV. The atoms then move, by 9.3 amu^½ Å in mass-weighted distance, and give 1.86 eV to phonons, so the emission peaks at 3.21 eV. Of that relaxation, 0.39 eV is the correction for the cell's size, mostly for the ions' polarisation beyond it. The motion and its forces are only those within the cell. Any error in HSE06's gap passes into these energies. So this capture's relaxation probably includes a step from one well to another, which one pair of parabolas doesn't describe, and no phonon energy, Huang–Rhys factor, barrier or width is given. This hybrid's light, as it's calculated here, wasn't checked against measurement.", "The charge +1 is stable by only 0.11 eV, which is within this method's error, so it may not be stable at all. HSE06 often makes so wide a gap too narrow, by a few tenths of an eV or, in the widest, by over 2 eV, so levels may lie further from one edge or both than is given, and one just inside the true gap may be missed."], "on DD-RSH-CAM": ["Our DFT code then relaxed the perfect cell and three of the defect's structures in DD-RSH-CAM, on the same lattice. The perfect cell's atoms hardly moved. The valence-band top is the perfect cell's highest level, moved by DD-RSH-CAM's step from its k-point to the true top, and the gap of 8.5 eV is DD-RSH-CAM's by our DFT code. DD-RSH-CAM's share of exact exchange falls from 100% at short range to 33% at long range, which is the inverse of the crystal's electronic permittivity, and is half way between at 0.3 Å.", "At each structure's end our DFT code searched for a lower electronic state, with the net spin free. The atoms were held in that search, so it can miss a state that is lower only once they have moved. For the states that count it found none more than 0.03 eV lower.", "With r²SCAN, VASP also relaxed the states that are stable or nearly so in a larger supercell, of 160 atoms whose images lie 12.6 Å apart, and corrected them likewise. That changed their energies by −0.14 eV at +2, −0.09 eV at +1 and −0.10 eV at 0. DD-RSH-CAM wasn't run in that cell, and its energies at those charges are given the same changes. Any other charge takes the change of the nearest one that was repeated.", "As the Fermi level rises through the gap, the defect's charge goes from +2 to +1, then 0. (+2/+1) lies 6.47 eV above the valence-band top and 2.05 eV below the conduction-band bottom. (+1/0) lies 6.83 eV above the valence-band top and 1.70 eV below the conduction-band bottom. No negative state was found to be stable in the gap.", "Counting from the valence-band top, the study from r²SCAN's energies, in HSE06's gap of 6.5 eV, has (+2/+1) at 4.99 eV; (+1/0) at 5.35 eV. That puts (+2/+1) 1.55 eV and (+1/0) 1.19 eV below HSE06's conduction-band bottom.", "At a charge of +2, it has 4 O at 1.87 Å and 4 Mg at 2.27 Å. At a charge of +1, with one unpaired electron and 49% of the atoms' spin on one Zn and one Mg, it has 3 O at 1.91 Å and 1 Mg at 2.22 Å, and one Mg atom has moved 1.3 Å away from it. At a charge of 0, it has 3 O at 1.97 Å and 1 Mg at 2.16 Å, and one Mg atom has moved 1.3 Å away from it.", "The defect's own relaxation in DD-RSH-CAM gained 0.03 eV at +2, 0.03 eV at +1 and 0.04 eV at 0.", "At a charge of +1 the defect can capture a hole from the valence-band top, which frees 6.47 eV. The atoms then move, by 9.3 amu^½ Å in mass-weighted distance, and give 1.91 eV to phonons, so the emission peaks at 4.57 eV. Of that relaxation, 0.40 eV is the correction for the cell's size, mostly for the ions' polarisation beyond it. The motion and its forces are only those within the cell. Any error in DD-RSH-CAM's gap passes into these energies. So this capture's relaxation probably includes a step from one well to another, which one pair of parabolas doesn't describe, and no phonon energy, Huang–Rhys factor, barrier or width is given. This hybrid's light, as it's calculated here, wasn't checked against measurement.", "In our tests on oxides of Zn, Cd or main-group metals, DD-RSH-CAM's gap was usually wider than the measured one, in nine of them by 0.7 eV on average. So this gap may be too wide, and levels may lie nearer one edge or both than is given."]}, "run_times": ["HSE06 single point, with a search for lower states, in our DFT code (78 atoms): 170 s on 8 vCPUs (AMD EPYC).", "HSE06 relaxation, with a search for lower states, in our DFT code, 2 runs (78 to 79 atoms): 87 to 538 s each on 8 vCPUs (AMD EPYC, Intel Xeon).", "HSE06 band edges of the host in our DFT code (2 atoms): 5 s on 16 vCPUs (AMD EPYC).", "HSE06 relaxation, with a search for lower states, in our DFT code, 3 runs (79 atoms): 12 to 20 s each on one H200.", "DD-RSH-CAM single point, with a search for lower states, in our DFT code (78 atoms): 275 s on 8 vCPUs (AMD EPYC).", "DD-RSH-CAM relaxation, with a search for lower states, in our DFT code, 2 runs (78 to 79 atoms): 150 to 458 s each on 8 vCPUs (AMD EPYC, Intel Xeon).", "DD-RSH-CAM band edges of the host in our DFT code (2 atoms): 6 s on 16 vCPUs (AMD EPYC).", "DD-RSH-CAM relaxation, with a search for lower states, in our DFT code, 3 runs (79 atoms): 20 to 26 s each on one H200.", "HSE06 single point, with a search for lower states, in our DFT code (79 atoms): 11 s on one H200.", "DD-RSH-CAM single point, with a search for lower states, in our DFT code (79 atoms): 18 s on one H200.", "HSE06 single point of a reference in our DFT code (2 atoms): 28 s on 8 vCPUs (AMD EPYC).", "r²SCAN single point, with a search for lower states, in our DFT code, 4 runs (78 to 79 atoms): 38 to 91 s each on 8 vCPUs (AMD EPYC).", "r²SCAN single point of a reference in our DFT code (2 atoms): 6 s on 8 vCPUs (AMD EPYC).", "G₀W₀ of the host in our DFT code (2 atoms): 4 s on 32 vCPUs (AMD EPYC).", "G₀W₀ of a doped supercell in our DFT code, 2 runs (79 atoms): 70 to 222 s each on 16 vCPUs (AMD EPYC, Intel Xeon)."]}